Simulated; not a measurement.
{"formula": "Cs3Hg2F7", "space_group": "I4/mmm", "property": "refractive index and optical absorption", "method": {"name": "r²SCAN by independent particles, moved to HSE06's gap, without excitons, local fields, phonons or spin–orbit coupling", "program": "dft", "known_error": "In our tests on 54 crystals with direct gaps over 1.2 eV, it missed the refractive index measured below the gap by 3% on average, while Abbe numbers were about a quarter too high, and absorption near the edge was often only half the measured."}, "notes": ["If p, d or f levels of Hg form a band edge, spin–orbit coupling mixes them, which can brighten a weak or forbidden transition, though not one that parity forbids, and can shrink the spread between polarisations.", "The onsets share the error of HSE06's gap. In our tests on 150 semiconductors to which it gave 1 to 4 eV, HSE06 missed the measured gap by 0.3 eV on average, and was up to about 1 eV too narrow in ionic ones.", "Coordinates of k are in the reciprocal axes of the conventional cell.", "The remaining notes are on the crystal's structure and ground state.", "The gap of a halide in r²SCAN is typically 25 to 35% too narrow, by our tests.", "With spin–orbit coupling a gap in r²SCAN is usually too narrow, so it needn't be nearer the real one than the gap without."], "caution": "Some of these results are doubtful; see the notes after them.", "structure": {"cell": {"a": 4.619, "c": 23.625}, "sites": [["Cs", "2a", 0, 0, 0], ["Cs", "4e", 0, 0, 0.1835], ["Hg", "4e", 0, 0, 0.4032], ["F", "2b", 0, 0, 0.5], ["F", "4e", 0, 0, 0.3079], ["F", "8g", 0, 0.5, 0.0949]], "relaxed_in": "r²SCAN", "starting_structure": "a calculated one, made by putting other elements into a structure from the Materials Project or the Crystallography Open Database and relaxing it with the learned potential PET-OMat"}, "values": {"refractive_index_at_long_wavelengths": 1.63, "electronic_permittivity": 2.64, "refractive_index_at_589_nm": 1.65, "birefringence_at_long_wavelengths": 0.003, "birefringence_at_589_nm": 0.001, "abbe_number": 38, "onset_of_direct_absorption_at_1_per_μm_eV": 4.84, "onset_above_band_gap_eV": 1.75, "onset_of_direct_absorption_at_10_per_μm_eV": 5.15, "direct_absorption_at_589_nm_per_μm": 0, "efficiency_of_an_ideal_solar_cell_0.5_μm_thick_by_direct_absorption_percent": 0.0}, "ground_state": {"method": "r²SCAN", "program": "dft", "energy_above_hull_meV_per_atom": 0, "magnetic_order": "none"}, "notes_on_the_results": {"notes": ["Every transition is moved up by 1.27 eV, which makes the least direct gap 4.74 eV, as in HSE06. The band gap in HSE06 is 3.09 eV, and without phonons nothing is absorbed between the two.", "The transition across r²SCAN's least direct gap, at a point near k = (0.18, 0, 0), is weak: its Kane energy 2|p|²/m is 0.01 eV, as a mean over polarisations (0.00 across c and 0.04 along c). The first transition at that point whose mean Kane energy is 1 eV or more lies 1.00 eV higher.", "Some polarisation reaches 1 per μm at 4.78 eV, and at 4.97 eV all of them do, a spread of 0.19 eV. By axis, it is first reached at 4.97 eV across c and 4.78 eV along c.", "Up to 12 eV, the mean ε₂, smoothed by 0.1 eV, has peaks of 2.1 at 5.9 eV, 1.8 at 6.7 eV, 1.2 at 10.3 eV and 1.4 at 11.4 eV.", "Sunlight (AM1.5G) offers 1.4 mA/cm² above the band gap of 3.09 eV, of which a film 500 nm thick on a mirror, with no reflection at its front, absorbs 0.0 by direct transitions. With only the radiative loss of a perfect absorber with that gap, a film's efficiency would be 0.0%. With so indirect a gap a real film also absorbs with a phonon's help, as silicon does, and could be far more efficient.", "Spin–orbit coupling, which is left out, narrows the least direct gap by 0.12 eV, and may move the onsets by as much."]}, "run_times": {"this_property": ["HSE06 single point with band energies (12 atoms, 49 k-points, bands at 6 k-points): 16 s on 16 vCPUs (AMD EPYC).", "r²SCAN single point with independent-particle optics (12 atoms, 72 k-points, 107 bands, k·p interpolation between the k-points): 36 s on 4 vCPUs (AMD EPYC).", "r²SCAN single point with independent-particle optics (12 atoms, 72 k-points, 1 k-point for the optics, 23 empty bands): 14 s on 4 vCPUs (AMD EPYC).", "Together these used 7.6 vCPU-minutes."]}}